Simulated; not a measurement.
{"formula": "Hf7N8", "space_group": "P-1", "property": "electric field gradients and quadrupole couplings", "method": {"name": "r²SCAN", "program": "dft", "known_error": "In our tests on 74 crystals, 83 quadrupole couplings of various elements lay typically 10% from the measured ones, and within 25% four times in five, though small ones can be far off."}, "notes": ["The gradients are for atoms at rest. Vzz is the tensor's principal value of largest size. A coupling is the size of eQVzz/h, for the isotope's tabulated quadrupole moment Q (Stone, IAEA, INDC(NDS)-0833, 2021). A site's number counts its element's sites in the structure's order.", "Spin–orbit coupling is left out, which can move the gradients at and beside Hf. In our tests it moved some heavy elements' by next to nothing, and Bi's in Bi₂Se₃ by over half."], "values": {"sites": {"Hf1": {"Vzz_1e21_V_per_m2": 3.19, "asymmetry": 0.11, "isotope": "177Hf", "quadrupole_coupling_size_MHz": 260, "highest_NQR_line_MHz": 55.6}, "Hf2": {"Vzz_1e21_V_per_m2": -2.17, "asymmetry": 0.72, "isotope": "177Hf", "quadrupole_coupling_size_MHz": 177, "highest_NQR_line_MHz": 35.7}, "Hf3": {"Vzz_1e21_V_per_m2": 11.0, "asymmetry": 0.15, "isotope": "177Hf", "quadrupole_coupling_size_MHz": 897, "highest_NQR_line_MHz": 192}, "Hf4": {"Vzz_1e21_V_per_m2": -10.8, "asymmetry": 0.56, "isotope": "177Hf", "quadrupole_coupling_size_MHz": 877, "highest_NQR_line_MHz": 182}, "N1": {"Vzz_1e21_V_per_m2": -0.52, "asymmetry": 0.19, "Vzz_axis": "at 14° to its shortest bond (to Hf)", "isotope": "14N", "quadrupole_coupling_size_MHz": 0.256, "highest_NQR_line_MHz": 0.205}, "N2": {"Vzz_1e21_V_per_m2": 0.84, "asymmetry": 0.37, "Vzz_axis": "towards a neighbouring Hf", "isotope": "14N", "quadrupole_coupling_size_MHz": 0.413, "highest_NQR_line_MHz": 0.348}, "N3": {"Vzz_1e21_V_per_m2": 0.62, "asymmetry": 0.48, "Vzz_axis": "at 77° to its shortest bond (to Hf)", "isotope": "14N", "quadrupole_coupling_size_MHz": 0.308, "highest_NQR_line_MHz": 0.268}, "N4": {"Vzz_1e21_V_per_m2": -0.7, "asymmetry": 0.56, "Vzz_axis": "towards a neighbouring Hf", "isotope": "14N", "quadrupole_coupling_size_MHz": 0.346, "highest_NQR_line_MHz": 0.308}}}, "structure": {"cell": {"a": 5.501, "b": 5.519, "c": 6.38, "alpha": 89.97, "beta": 73.09, "gamma": 80.29}, "sites": [["Hf", "1a", 0, 0, 0], ["Hf", "2i", 0.0048, 0.5014, 0.7421], ["Hf", "2i", 0.4788, 0.7506, 0.1339], ["Hf", "2i", 0.4935, 0.7644, 0.6232], ["N", "2i", 0.2494, 0.6231, 0.9349], ["N", "2i", 0.2583, 0.609, 0.4369], ["N", "2i", 0.2595, 0.1349, 0.6953], ["N", "2i", 0.2622, 0.1306, 0.1738]], "relaxed_in": "r²SCAN", "starting_structure": "a calculated one from the Open Quantum Materials Database"}, "ground_state": {"method": "r²SCAN", "program": "dft", "energy_above_hull_meV_per_atom": 0, "magnetic_order": "none"}, "notes_on_the_results": {"notes": ["By Löwdin's projections, N2's p orbital along the axis of Vzz holds 1.40 electrons, and the two across it 1.43 each on average; N3's p orbital along the axis of Vzz holds 1.40 electrons, and the two across it 1.42 each on average; N4's p orbital along the axis of Vzz holds 1.44 electrons, and the two across it 1.42 each on average. These counts move charge from anions to cations, so they compare only between sites with like neighbours, and to about 0.03 electron. In our tests an imbalance of under 0.2 electron followed the gradient poorly.", "At Hf1, Hf2, Hf3 and Hf4, a coarser mesh of k-points may change the gradient by up to a quarter, or by 0.04 × 10²¹ V/m² where it is small."]}, "run_times": {"this_property": ["r²SCAN single point with electric field gradients, 2 runs (15 atoms): 28 s (540 k-points) and 53 s (1,120 k-points) on 16 vCPUs (AMD EPYC).", "r²SCAN single point (15 atoms, 540 k-points): 44 s on 16 vCPUs (AMD EPYC).", "Together these used 33 vCPU-minutes."]}}